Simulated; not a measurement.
{"formula": "Nb6Co16Si7", "space_group": "Fm-3m", "property": "magnetocrystalline anisotropy and orbital moments", "method": {"name": "r²SCAN with spin–orbit coupling, by second variation with a local stand-in for r²SCAN's exchange–correlation kernel in the spins' response", "program": "dft", "known_error": "We haven't tested its orbital moments against measurements."}, "notes": ["Orbital moments are means over a site's atoms, within atomic spheres, in second variation, and positive where parallel to the atom's spin.", "The finest k-mesh has 125 points, with 190 empty bands and a smearing of 0.1 eV.", "The remaining notes are on the crystal's structure and ground state.", "r²SCAN can give a metal moments that are too large, or that the real one lacks, and can choose the wrong order."], "values": {"anisotropy_constant_MJ_per_m3": null, "orbital_moments_μB": {"spins along a": {"Co1": 0.038, "Co2": 0.043}}}, "structure": {"cell": {"a": 11.165}, "sites": [["Nb", "24e", 0.2952, 0, 0], ["Co", "32f", 0.1185, 0.1185, 0.1185], ["Co", "32f", 0.3289, 0.3289, 0.3289], ["Si", "4a", 0, 0, 0], ["Si", "24d", 0, 0.25, 0.25]], "relaxed_in": "r²SCAN", "starting_structure": "a calculated one from the Materials Project"}, "ground_state": {"method": "r²SCAN", "program": "dft", "energy_above_hull_meV_per_atom": 0, "magnetic_order": "antiferromagnetic"}, "notes_on_the_results": {"notes": ["In the calculated order, spins are parallel out to 2.49 Å, and opposed in all of the Co1–Co1 pairs at 2.65 Å and in none at 3.74 Å. An element's sites are numbered as they come in the structure. The real crystal's pattern can be another.", "Spin–orbit coupling is added to the collinear state by second variation. In r²SCAN the spin moments within atomic spheres are Co1 ±0.94, Co2 ±1.23 μB.", "The crystal and its order are cubic, so to second order in the coupling no direction is favoured. The fourth-order constant that is left isn't calculated. In a metal it is usually some hundredths of a MJ/m³, but can be much more where an atom has a large orbital moment."]}, "run_times": {"this_property": ["r²SCAN single point with force-theorem magnetic anisotropy (29 atoms, 5×5×5 k-mesh, spin-polarised): 2.4 min on 16 vCPUs (AMD EPYC)."]}}